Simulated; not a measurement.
{"formula": "Y4SnSeS2", "space_group": "P2/m", "property": "Bader charges", "method": {"name": "r²SCAN, with Bader's analysis of the density", "program": "our DFT code", "known_error": "In our tests on over 100 crystals, our DFT code's and VASP's mean charges of an element differed by 0.01 e in the median, and by about 0.3 e at most, in perchlorates, where our DFT code's match a calculation with all the electrons."}, "notes": ["A Bader charge is not an oxidation state: in a salt it's usually smaller, and in an alloy it also counts how the atoms share the space.", "Our own script averages the atoms' charges, and gives any maximum of the density on a bond between two like atoms of a non-metal or metalloid to those atoms.", "Electrons between the atoms, as in an electride, count as an atom's unless the density has a maximum there.", "The values leave out spin–orbit coupling."], "values": {"mean_charges_e": {"Y": 1.72, "Sn": -1.94, "Se": -1.57, "S": -1.69}, "mean_basin_volumes_Å3": {"Y": 16.1, "Sn": 38.5, "Se": 32.3, "S": 28.7}}, "structure": {"cell": {"a": 7.086, "b": 4.069, "c": 7.086, "beta": 109.36}, "sites": [["Y", "2m", 0.2455, 0, 0.7336], ["Y", "2n", 0.2604, 0.5, 0.2678], ["Sn", "1a", 0, 0, 0], ["Se", "1e", 0.5, 0.5, 0], ["S", "1f", 0, 0.5, 0.5], ["S", "1g", 0.5, 0, 0.5]], "relaxed_in": "r²SCAN", "starting_structure": "a calculated one from the Alexandria database"}, "ground_state": {"method": "r²SCAN", "program": "our DFT code", "energy_above_hull_meV_per_atom": 50, "magnetic_order": "none"}, "run_times": {"this_property": ["Our DFT code, r²SCAN single point with Bader charges (8 atoms, 432 k-points): 14 s on 16 vCPUs (AMD EPYC)."]}}